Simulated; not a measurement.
{"formula": "Na3GaB4O9", "space_group": "P2_1/m", "property": "electronic permittivity and Born charges", "method": {"name": "HSE06 perturbation theory, with the ions held, on the structure from r²SCAN", "program": "dft", "known_error": "In our tests of HSE06 on 19 crystals without moments, the electronic permittivity was typically 2% from the measured one, and at worst 35% too low."}, "notes": ["The indices and the reflectance, at normal incidence, hold well below the gap and above the vibrations, and the polarisability is by Clausius and Mossotti's relation. A single permittivity is a mean over directions, and the single index and the reflectance follow from the mean electronic permittivity. The principal indices are listed lowest first, and the birefringence is their spread.", "Tensors have x along a and y in the plane of a and b, and a Born tensor is that of the atom at its site's listed position, with a row for each direction of the field. An element's sites are numbered in the structure's order.", "The structure's stability wasn't tested in HSE06.", "The remaining notes are on the crystal's structure and ground state.", "The gap in r²SCAN is typically 20 to 30% too narrow, by our tests."], "values": {"electronic_permittivity": 2.42, "refractive_index": 1.56, "principal_refractive_indices": [1.513, 1.576, 1.579], "birefringence": 0.066, "reflectance_below_the_gap": 0.047, "electronic_polarisability_Å3_per_formula_unit": 13.9, "electronic_permittivity_tensor": [[2.31, 0, -0.07], [0, 2.48, 0], [-0.07, 0, 2.47]], "born_charges_e": [{"site": "Na1", "mean": 1.11, "tensor": [[1.28, 0, -0.06], [0, 1.0, 0], [-0.05, 0, 1.04]]}, {"site": "Na2", "mean": 1.11, "tensor": [[1.14, -0.03, -0.03], [-0.01, 1.05, -0.03], [-0.03, -0.09, 1.13]]}, {"site": "Ga", "mean": 2.68, "tensor": [[2.26, 0, -0.16], [0, 2.87, 0], [0, 0, 2.89]]}, {"site": "B1", "mean": 2.27, "tensor": [[2.24, 0, -0.29], [0, 2.39, 0], [-0.78, 0, 2.16]]}, {"site": "B2", "mean": 2.25, "tensor": [[1.76, 0, 0.3], [0, 2.37, 0], [0.07, 0, 2.62]]}, {"site": "B3", "mean": 1.93, "tensor": [[1.38, 0.54, -0.44], [0.93, 2.42, 0.59], [-0.4, 0.48, 2.01]]}, {"site": "O1", "mean": -1.66, "tensor": [[-1.79, 0, 0.41], [0, -1.23, 0], [0.66, 0, -1.96]]}, {"site": "O2", "mean": -1.56, "tensor": [[-1.45, 0, 0.23], [0, -1.14, 0], [0.37, 0, -2.08]]}, {"site": "O3", "mean": -1.64, "tensor": [[-1.37, 0, -0.33], [0, -1.22, 0], [-0.28, 0, -2.33]]}, {"site": "O4", "mean": -1.65, "tensor": [[-1.4, 0.06, 0.01], [0.23, -2.35, 0.45], [-0.05, 0.32, -1.22]]}, {"site": "O5", "mean": -1.57, "tensor": [[-1.15, -0.22, 0.09], [-0.31, -1.8, -0.69], [0.07, -0.52, -1.76]]}, {"site": "O6", "mean": -1.53, "tensor": [[-1.44, -0.54, 0.31], [-0.78, -1.83, 0.01], [0.41, 0.02, -1.33]]}]}, "structure": {"cell": {"a": 6.216, "b": 8.688, "c": 6.794, "beta": 99.28}, "sites": [["Na", "2e", 0.0767, 0.25, 0.0045], ["Na", "4f", 0.2477, 0.5332, 0.3231], ["Ga", "2e", 0.2925, 0.25, 0.6343], ["B", "2e", 0.484, 0.25, 0.2798], ["B", "2e", 0.6229, 0.25, 0.9719], ["B", "4f", 0.2541, 0.5446, 0.7804], ["O", "2e", 0.2824, 0.25, 0.3635], ["O", "2e", 0.4335, 0.25, 0.0656], ["O", "2e", 0.576, 0.25, 0.7586], ["O", "4f", 0.137, 0.0867, 0.72], ["O", "4f", 0.2346, 0.6106, 0.9602], ["O", "4f", 0.3839, 0.6081, 0.6553]], "relaxed_in": "r²SCAN", "starting_structure": "a measured one from the Crystallography Open Database"}, "ground_state": {"method": "r²SCAN", "program": "dft", "energy_above_hull_meV_per_atom": 0, "magnetic_order": "none"}, "run_times": {"this_property": ["HSE06 single point (34 atoms, 8 k-points): 17 s on 16 vCPUs (AMD EPYC).", "HSE06 DFPT permittivity and Born charges with their ground state (34 atoms, 8 k-points, further k-points of its own for the field's response): 2.0 min on 16 vCPUs (Intel Xeon).", "Together these used 36 vCPU-minutes."]}}